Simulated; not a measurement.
{"formula": "MgAg", "space_group": "Pm-3m", "property": "relaxed structure and ground state", "method": {"name": "PBE+D3", "program": "dft", "in_general": "The crystal is relaxed with density functional theory in a plane-wave PAW code, using PBE+D3, with spin. That is PBE, a GGA functional, with the D3(BJ) correction for dispersion forces. DFT starts from a learned potential's guess (PET-MAD or PET-OMat) where that lies near the starting structure, and from the starting structure too where the guess goes far. A few collinear magnetic orders are tried wherever a moment survives, and the relaxation keeps the starting symmetry unless such an order lowers it. All this is at 0 K, for perfectly ordered crystals, without zero-point energy, spin–orbit coupling or a Hubbard U."}, "structure": {"cell": {"a": 3.269}, "sites": [["Mg", "1a", 0, 0, 0], ["Ag", "1b", 0.5, 0.5, 0.5]], "relaxed_in": "PBE+D3", "starting_structure": "a measured one from the Crystallography Open Database", "before_relaxation": {"space_group": "Pm-3m", "cell": {"a": 3.311}, "sites": [["Mg", "1a", 0, 0, 0], ["Ag", "1b", 0.5, 0.5, 0.5]]}}, "values": {"volume_Å3_per_atom": 17.47, "density_g_per_cm3": 6.28, "formation_energy_eV_per_atom": -0.269, "band_gap_eV": 0.0, "magnetic_order": "none"}, "measured": ["Measured at an unlisted temperature: a = 3.311 Å (Matsuo et al., Scripta Metallurgica, 1978; COD 1509456). The relaxed volume is 3.8% smaller."], "notes_on_the_results": {"notes": ["Relaxed MgAg: space group Pm-3m, 2 atoms in the primitive cell, 17.47 Å³ per atom, 6.28 g/cm³", "Neighbours: Mg has 8 Ag at 2.83 Å and 6 Mg at 3.27 Å. Ag has 8 Mg at 2.83 Å and 6 Ag at 3.27 Å.", "Formation energy: −0.269 eV per atom, from hcp Mg (space group P6_3/mmc) and fcc Ag (space group Fm-3m).", "Magnetism: no moments. No lower state came from starting with parallel spins.", "Band gap (PBE+D3): none, so it is a metal. The density of states at the Fermi level, averaged over about 0.1 eV, is 0.28 per eV per atom."]}, "run_times": {"this_calculation": ["The learned potential PET-MAD, first guess at the structure, which DFT may not use (2 atoms): 14 s on 4 vCPUs (Intel Xeon).", "PBE+D3 single point, 4 runs (2 atoms): from 1 s (1,458 k-points, light settings) to 3 s (1,458 k-points, spin-polarised, light settings) on 4 vCPUs, summing to 8 s.", "PBE+D3 relaxation, 2 runs (2 atoms): 6 s (6,912 k-points, 3 steps) and 9 s (2,916 k-points, 5 steps) on 4 vCPUs.", "PBE+D3 single point with band energies (2 atoms, 1,372 k-points, bands at 204 k-points): 3 s on 4 vCPUs (AMD EPYC).", "s-dftd3, D3 dispersion energies at several volumes (2 atoms): 1 s on 4 vCPUs (Intel Xeon).", "Together these used 2.7 vCPU-minutes."]}}